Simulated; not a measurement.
{"formula": "TaVSn", "space_group": "I4mm", "property": "Mössbauer parameters", "of": {"nucleus": "119Sn"}, "method": {"name": "r²SCAN", "program": "dft", "known_error": "In our tests its isomer shifts missed 27 measured ones by 0.12 mm/s on average, and its splittings were typically a quarter off, and too large for tin(II)."}, "notes": ["The parameters are for atoms at rest. Velocities are for the γ ray of 23.87 keV. The splitting has the sign of eQVzz, for the excited level's tabulated quadrupole moment Q of −132 mb (Stone, IAEA, INDC(NDS)-0833, 2021).", "The hyperfine field rests on the calculated magnetic order, leaves out its orbital and dipolar parts, and isn't given as a value. At Sb in Pd₂MnSb it was 15% too large (Phys. Rev. C 13, OSTI 7362589).", "The isomer shift is against CaSnO₃ or SnO₂, from the density at the nucleus by a straight line that is fitted to the measured shifts of 27 sites. How well it ranks similar crystals hasn't been tested.", "Spin–orbit coupling is left out, which can move the gradients at and beside Ta and Sn. In our tests it moved some heavy elements' by next to nothing, and Bi's in Bi₂Se₃ by over half.", "The gradients are those of the magnetic state, whose order, uneven filling of the orbitals or slight distortion can give a site a gradient or an asymmetry that the structure's symmetry forbids.", "The remaining notes are on the crystal's structure and ground state.", "r²SCAN puts grey tin, the reference for Sn, about 0.1 eV per atom too far below white tin, the metal (against the real difference in Mehl et al., arXiv:2010.07168). So a metal's formation energy can be about 0.1 eV too high for each Sn atom, as our fit to measured intermetallics also finds, with a wide scatter. That changes its energy above the hull only where elemental Sn is a competing phase."], "caution": "The crystal's structure or ground state is in some doubt; see the notes after the results.", "values": {"sites": {"Sn": {"isomer_shift_mm_per_s": 1.51, "quadrupole_splitting_mm_per_s": 0.73, "Vzz_1e21_V_per_m2": -8.76, "asymmetry": 0, "Vzz_axis": "along c (along its bonds to Ta and V)", "contact_hyperfine_field_T": null}}}, "structure": {"cell": {"a": 3.408, "c": 8.987}, "sites": [["Ta", "2a", 0, 0, 0], ["V", "2a", 0, 0, 0.3566], ["Sn", "2a", 0, 0, 0.6831]], "relaxed_in": "r²SCAN", "starting_structure": "a calculated one from the Alexandria database"}, "ground_state": {"method": "r²SCAN", "program": "dft", "energy_above_hull_meV_per_atom": 94, "magnetic_order": "antiferromagnetic", "kind_of_order_is_decided_in_this_method": false}, "notes_on_the_results": {"notes": ["At Sn the calculation gives a contact hyperfine field of size 9.6 T.", "By Löwdin's projections, Sn's valence shell holds 1.30 s and 3.00 p electrons, of which the p orbital along the axis of Vzz holds 1.07 electrons, and the two across it 0.96 each on average. These counts move charge from anions to cations, so they compare only between sites with like neighbours, and to about 0.03 electron. In our tests an imbalance of under 0.2 electron followed the gradient poorly. In a few test crystals an s electron was worth about +3.6 mm/s of shift, and a p electron −0.4.", "The remaining notes are on the crystal's structure and ground state.", "The magnetic order is undecided, since the lowest states are too close to rank with confidence. DFT often gives a metal weak moments that the real one lacks, so this one's may not be real."]}, "run_times": {"this_property": ["r²SCAN single point with electric field gradients, 2 runs (6 atoms, spin-polarised): 26 s (1,690 k-points) and 65 s (3,888 k-points) on 16 vCPUs (AMD EPYC).", "r²SCAN single point (6 atoms, 2,000 k-points, spin-polarised): 42 s on 16 vCPUs (AMD EPYC).", "Together these used 35 vCPU-minutes."]}}